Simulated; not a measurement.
{"formula": "Nb2(PO4)3", "space_group": "C2/c", "property": "surface energy and work function", "of": {"face": "(1 1 0)", "termination": "half a plane of O, with P at 0.17 Å beneath it as cut"}, "method": {"name": "r²SCAN on a slab", "program": "dft"}, "notes": ["The cut leaves half of one plane on each side, and a face that ends in a whole plane can have very different values.", "The cut breaks 5.8 P–O (1.52 to 1.53 Å) and 2.9 Nb–O (1.96 Å) bonds per nm², for the two new faces together.", "The slab is bare and stoichiometric. A learned potential (PET-OMat) chose its cut and starting positions, from which r²SCAN relaxed it.", "The remaining notes are on the crystal's structure and ground state.", "Without a U, r²SCAN can turn an insulating oxide or halide with moments into a metal.", "r²SCAN can give a metal moments that are too large, or that the real one lacks, and can choose the wrong order."], "caution": "Some of these results are doubtful; see the notes after them.", "values": {"surface_energy_J_per_m2": null, "work_function_eV": null}, "structure": {"cell": {"a": 15.166, "b": 8.751, "c": 8.925, "beta": 123.86}, "sites": [["Nb", "8f", 0.1073, 0.2491, 0.0757], ["P", "4e", 0, 0.4673, 0.25], ["P", "8f", 0.1404, 0.1114, 0.7449], ["O", "8f", 0.0465, 0.1822, 0.5738], ["O", "8f", 0.0653, 0.4318, 0.9176], ["O", "8f", 0.0768, 0.3682, 0.2331], ["O", "8f", 0.133, 0.138, 0.9064], ["O", "8f", 0.1421, 0.0625, 0.2191], ["O", "8f", 0.2429, 0.1789, 0.7789]], "relaxed_in": "r²SCAN", "starting_structure": "a measured one from the Crystallography Open Database", "slab": {"atoms": 68, "thickness_A": 14.4, "surface_cell": {"a": 8.76, "b": 8.93, "gamma": 118.9}}}, "ground_state": {"method": "r²SCAN", "program": "dft", "energy_above_hull_meV_per_atom": 0, "magnetic_order": "ferromagnetic", "kind_of_order_is_decided_in_this_method": false}, "notes_on_the_results": {"notes": ["The slab, or the cell that it's set against, may not have kept the crystal's state of spins and orbitals. So its figures are unreliable, and none is given as a value.", "The remaining notes are on the crystal's structure and ground state.", "The crystal's relaxation began in space group R-3c with 34 atoms in the primitive cell, and didn't keep that symmetry.", "The magnetic order is undecided, since the lowest states are too close to rank with confidence.", "The ground state's Fermi level lies about 0.2 eV above a gap of about 3.4 eV, with 2 electrons between them for every 34 atoms."], "on_the_method": {"known_error": "None applies, since it gives no value."}}, "run_times": {"this_property": ["The learned potential PET-OMat, first guess at the structure, which DFT may not use (34 atoms): 16 s on 4 vCPUs (AMD EPYC).", "The learned potential PET-OMat, screening and relaxations of candidate slabs, 4 runs: from 2.0 min (at most 96 atoms, 1 face) to 15 min (at most 200 atoms, 9 faces) on 16 vCPUs, summing to 27 min.", "r²SCAN relaxation in a fixed cell, 6 runs (68 atoms, 25 k-points, spin-polarised, cell with vacuum): from 3.1 min (9 steps) to 5.9 min (10 steps) on 16 vCPUs (AMD EPYC), summing to 25 min.", "r²SCAN single point, 8 runs: from 70 s (68 atoms, 49 k-points, cell with vacuum) to 3.6 min (34 atoms, 539 k-points, spin-polarised) on 16 vCPUs (AMD EPYC), summing to 20 min.", "r²SCAN single point with band energies, 3 runs (68 atoms, 49 k-points, cell with vacuum): from 99 s (bands at 20 k-points) to 3.6 min (bands at 16 k-points, spin-polarised) on 16 vCPUs (AMD EPYC), summing to 7.2 min.", "Together these used 21 vCPU-hours.", "These runs were for 4 cuts of its faces together."]}}